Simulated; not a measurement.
{"formula": "La3MgC", "space_group": "Pm-3m", "property": "Bader charges", "method": {"name": "r²SCAN, with Bader's analysis of the density", "program": "our DFT code", "known_error": "In our tests on over 100 crystals, our DFT code's and VASP's mean charges of an element differed by 0.01 e in the median, and by about 0.3 e at most, in perchlorates, where our DFT code's match a calculation with all the electrons."}, "notes": ["A Bader charge is not an oxidation state: in a salt it's usually smaller, and in an alloy it also counts how the atoms share the space.", "Our own script averages the atoms' charges, and gives any maximum of the density on a bond between two like atoms of a non-metal or metalloid to those atoms.", "Electrons between the atoms, as in an electride, count as an atom's unless the density has a maximum there."], "values": {"mean_charges_e": {"La": 1.06, "Mg": -1.16, "C": -2.01}, "mean_basin_volumes_Å3": {"La": 29.5, "Mg": 41.3, "C": 19.2}}, "structure": {"cell": {"a": 5.303}, "sites": [["La", "3c", 0, 0.5, 0.5], ["Mg", "1a", 0, 0, 0], ["C", "1b", 0.5, 0.5, 0.5]], "relaxed_in": "r²SCAN", "starting_structure": "a calculated one from the Alexandria database"}, "ground_state": {"method": "r²SCAN", "program": "our DFT code", "energy_above_hull_meV_per_atom": 53, "magnetic_order": "none"}, "run_times": {"this_property": ["Our DFT code, r²SCAN single point with Bader charges (5 atoms, 686 k-points): 8 s on 4 vCPUs (AMD EPYC)."]}}